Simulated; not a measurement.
{"formula": "Mg3Fe3(PO4)4", "space_group": "P1", "property": "effective masses", "method": {"name": "r²SCAN+U without spin–orbit coupling or phonons, as the bare bands' conductivity masses, averaged over each edge's carriers at 300 K", "program": "The DFT code and BoltzTraP2 26.3.1"}, "notes": ["A carrier's mass is the harmonic mean over directions.", "The distance to the next band is the least at one k-point, among the states within 0.1 eV of the edge.", "A density-of-states mass is that of one band with both spins which would hold as many carriers.", "The moments are held in their order, which a real crystal may have lost at 300 K. Another order, even of nearly the same energy, can halve or double a heavy mass.", "Values are capped at 50 mₑ. A heavier mass is only rough, and the interpolation's noise can make it far too light.", "These masses can depend strongly on the U, and with the same U two codes differed by a quarter in one of our tests. Real carriers in such a crystal may hop as small polarons, which are left out.", "Coordinates of k are in the reciprocal axes of the conventional cell.", "The remaining notes are on the crystal's structure and ground state.", "In our tests on oxides, the gap in r²SCAN with a U missed measured ones by 0.5 eV on average, and was about as often too wide as too narrow.", "r²SCAN+U can choose the wrong magnetic order, or give one to a crystal that really has none."], "caution": "Some of these results are doubtful; see the notes after them.", "values": {"electron_mass_mₑ": 27, "electron_masses_by_direction_mₑ": {"at 4° from [1−1−1]": 25, "at 8° from [01−1]": 26, "at 24° from the normal to the bc plane": 29}, "electron_density_of_states_mass_mₑ": 6.4, "effective_density_of_conduction_states_at_300_K_per_cm3": 4e+20, "conduction_bottom_at": "Γ", "distance_to_the_next_conduction_band_of_its_spin_eV": 0.01, "distance_to_the_conduction_bottom_of_the_other_spin_eV": 0.01, "hole_mass_mₑ": "over 50", "hole_masses_by_direction_mₑ": {"at 2° from a": "over 50", "at 7° from [01−1]": "over 50", "at 2° from [011]": "over 50"}, "hole_density_of_states_mass_mₑ": 18, "effective_density_of_valence_states_at_300_K_per_cm3": 1.9e+21, "valence_top_at": "zone-boundary point k = (−0.5, 0.5, 0.5)", "distance_to_the_next_valence_band_of_its_spin_eV": 0.24, "distance_to_the_valence_top_of_the_other_spin_eV": 0.22}, "structure": {"cell": {"a": 5.141, "b": 7.62, "c": 8.31, "alpha": 90.2, "beta": 90.29, "gamma": 94.63}, "sites": [["Mg", "1a", 0, 0, 0], ["Mg", "1a", 0.0946, 0.1108, 0.6477], ["Mg", "1a", 0.503, 0.4981, 0.5016], ["Fe", "1a", 0.4134, 0.377, 0.1477], ["Fe", "1a", 0.5943, 0.6167, 0.8557], ["Fe", "1a", 0.9155, 0.8812, 0.3553], ["P", "1a", 0.0415, 0.6985, 0.6935], ["P", "1a", 0.4651, 0.7986, 0.1927], ["P", "1a", 0.5381, 0.1983, 0.8059], ["P", "1a", 0.9672, 0.2989, 0.3121], ["O", "1a", 0.0483, 0.2378, 0.1423], ["O", "1a", 0.0621, 0.8596, 0.5821], ["O", "1a", 0.1823, 0.4389, 0.3639], ["O", "1a", 0.2008, 0.8801, 0.1949], ["O", "1a", 0.3067, 0.6189, 0.6949], ["O", "1a", 0.3148, 0.0645, 0.8587], ["O", "1a", 0.4469, 0.2593, 0.6385], ["O", "1a", 0.4419, 0.6381, 0.0792], ["O", "1a", 0.5633, 0.3557, 0.9238], ["O", "1a", 0.5517, 0.7422, 0.363], ["O", "1a", 0.6812, 0.9345, 0.1361], ["O", "1a", 0.7001, 0.3762, 0.3096], ["O", "1a", 0.8011, 0.1165, 0.8016], ["O", "1a", 0.8254, 0.5621, 0.6365], ["O", "1a", 0.958, 0.7555, 0.8642], ["O", "1a", 0.9537, 0.1434, 0.4302]], "relaxed_in": "r²SCAN+U (U = 2.5 eV on Fe)", "starting_structure": "a calculated one from the Materials Project"}, "ground_state": {"method": "r²SCAN+U", "program": "dft", "energy_above_hull_meV_per_atom": 7, "magnetic_order": "ferrimagnetic", "kind_of_order_is_decided_in_this_method": false}, "notes_on_the_results": {"notes": ["Holes, whose edge lies at the zone-boundary point k = (−0.5, 0.5, 0.5): 170 mₑ at 2° from a, 780 at 7° from [01−1] and 3800 at 2° from [011], with a harmonic mean of 410. Their density-of-states mass, that of one band with both spins which would hold as many carriers as all their valleys do, is 18.0 mₑ. At the edge's own wavevector, the next band of its spin lies 0.28 eV lower. Among the states within 0.1 eV of the edge, that vertical distance falls to about 0.24 eV. The other spin's edge lies about 0.22 eV lower.", "The remaining notes are on the crystal's structure and ground state.", "The magnetic order is undecided, since the lowest states are too close to rank with confidence."], "on_the_method": {"known_error": "We have no test on magnets or on bands as narrow as its electrons' and holes', whose masses depend strongly on the functional and the U, and whose real carriers often hop as small polarons."}}, "run_times": {"this_property": ["r²SCAN+U single point with band energies, 5 runs (26 atoms, 144 k-points, spin-polarised): from 95 s (bands at 85 k-points) to 2.5 min (bands at 320 k-points) on 16 vCPUs (AMD EPYC), summing to 10 min.", "BoltzTraP2, band interpolation and Boltzmann transport (26 atoms, 11 bands, 296 irreducible k-points): 7 s on 4 vCPUs (AMD EPYC).", "Together these used 2.7 vCPU-hours."]}}